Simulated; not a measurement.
{"formula": "Ba2YRuO6", "space_group": "Fm-3m", "property": "magnetic ordering temperature, exchange couplings and magnons", "method": {"name": "r²SCAN linear response, with a classical Monte Carlo", "program": "The DFT code and UppASD 6.0.2"}, "notes": ["These values belong to the calculated collinear order, which may well not be the real one, and another order would have others.", "The spins are turned slightly, with all the electrons free to relax, and the energy is mapped on E = −Σ J e·e over pairs of unit vectors, so a positive J favours parallel spins.", "The model leaves out anisotropy, which can hold a collinear order against a small gain.", "The Curie–Weiss temperature is much rougher than an ordering temperature, and can have the wrong sign where couplings compete.", "A coupling's neighbours are the number of such pairs that an atom of its first site has, on average.", "With the same couplings, quantum spins S would have mean-field and Curie–Weiss temperatures (S + 1)/S times as large as these classical ones.", "The remaining notes are on the crystal's structure and ground state.", "r²SCAN can choose the wrong magnetic order, or give one to a crystal that really has none."], "caution": "Some of these results are doubtful; see the notes after them.", "structure": {"cell": {"a": 8.353}, "sites": [["Ba", "8c", 0.25, 0.25, 0.25], ["Y", "4a", 0, 0, 0], ["Ru", "4b", 0.5, 0.5, 0.5], ["O", "24e", 0.2658, 0, 0]], "relaxed_in": "r²SCAN", "starting_structure": "a measured one from the Crystallography Open Database"}, "values": {"neel_temperature_K": null, "mean_field_temperature_K": null, "curie_weiss_temperature_K": -268, "model_keeps_the_order": false, "magnon_bandwidth_meV": null, "mean_spins_with_what_they_induce_μB": {"Ru": 2.91}, "chief_couplings": [{"pair": "Ru–Ru", "distance_Å": 5.91, "neighbours": 4, "spins": "parallel", "J_meV": -7.39}, {"pair": "Ru–Ru", "distance_Å": 5.91, "neighbours": 8, "spins": "opposed", "J_meV": -5.14}, {"pair": "Ru–Ru", "distance_Å": 8.35, "neighbours": 4, "spins": "parallel", "J_meV": 0.35}, {"pair": "Ru–Ru", "distance_Å": 8.35, "neighbours": 2, "spins": "parallel", "J_meV": 0.26}, {"pair": "Ru–Ru", "distance_Å": 10.23, "neighbours": 24, "spins": "67% opposed", "J_meV": -0.03}]}, "measured": ["The measured magnetic order is antiferromagnetic, in a type I fcc pattern, by neutron diffraction, at low temperature (quoted by Thompson et al., Physical Review B, 2016).", "The measured Néel temperature is 36 K (quoted by Thompson et al., Physical Review B, 2016).", "The measured Weiss temperature is −571 K (quoted by Nilsen et al., Physical Review B, 2015).", "A real order can be non-collinear, or repeat over a longer distance than any of the few arrangements that are calculated.", "A measured Weiss temperature is the intercept of a fit, and depends on the range that is fitted and on the crystal field as well as on the exchange.", "Measured: Curie-Weiss temperature -571 K.", "Measured: Curie-Weiss temperature -571 K (double perovskite)."], "ground_state": {"method": "r²SCAN", "program": "dft", "energy_above_hull_meV_per_atom": 0, "magnetic_order": "antiferromagnetic"}, "notes_on_the_results": {"notes": ["In this calculation it is an insulator. The moment on O (0.13 μB) counts as induced, and not as a spin. Induced moments are by Hirshfeld's partitioning.", "All of one atom's couplings add up to: Ru +13.7 meV. In such a sum each counts as positive where it favours this order. The model fades them out between 7 and 14 Å, and each sum is of the faded ones, though the chief couplings are given whole. Pairs that the crystal's symmetry relates have different couplings in this order, which no Heisenberg model on a rigid lattice would give. The couplings are therefore averaged, and then add up to: Ru +25.6 meV. In the model, parallel spins lie 47 meV per spin above this order, with the structure held.", "In the model this order is stable against every small turn, so no spiral, canting or other order lies lower. That is for the averaged couplings. With those that were calculated, a small turn lowers this order's energy markedly, so a canted state or another order may lie lower.", "In a classical Monte Carlo (UppASD) it orders at 41 K, against 99 K in mean field. Couplings that oppose this order cancel 48% of those that favour it. The Monte Carlo's figure is sensitive to errors in that share.", "Magnons, by UppASD's linear spin-wave theory without anisotropy: their band is 33 meV wide, and long waves travel at 21 km/s in the fastest direction. The long waves' speed in the slowest direction couldn't be settled.", "Since the couplings that were calculated leave this order far from stable, neither its ordering temperatures nor its magnons count as values.", "The response is on a k-mesh of 108 points, with a smearing of 0.05 eV.", "The remaining notes are on the crystal's structure and ground state.", "Without a U, the gap in r²SCAN of a compound with moments on an open d shell can be several times too narrow.", "The ground state leaves out spin–orbit coupling, which is strong on Ru, and can change or remove the moments, and with them the order and any gap."]}, "run_times": {"this_property": ["r²SCAN single point (20 atoms, 64 k-points, spin-polarised, light settings): 18 s on 4 vCPUs (AMD EPYC).", "r²SCAN single point with exchange couplings (20 atoms, 108 k-points, spin-polarised): 2.1 min on 16 vCPUs (Intel Xeon).", "UppASD, classical Heisenberg Monte Carlo temperature scan with the model's ground state and spin waves (2 spins and 78 couplings per cell, supercells of some thousands of spins): 93 s on 2 vCPUs (AMD EPYC).", "Together these used 37 vCPU-minutes."]}}